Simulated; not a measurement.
{"formula": "Mg2Pt8Sb", "space_group": "P4/mmm", "property": "Mössbauer parameters", "of": {"nucleus": "121Sb"}, "method": {"name": "r²SCAN", "program": "dft", "known_error": "In our tests its isomer shifts missed 16 measured ones by 0.5 mm/s on average, and its quadrupole couplings missed 83 measured ones of various elements, three of them Sb's, by 10% in the median."}, "notes": ["The parameters are for atoms at rest. Velocities are for the γ ray of 37.13 keV. The coupling is eQVzz, for the ground level's tabulated quadrupole moment Q of −543 mb (Stone, IAEA, INDC(NDS)-0833, 2021).", "The isomer shift is against InSb, from the density at the nucleus by a straight line that is fitted to the measured shifts of 16 sites. In our tests that line put InSb itself at +0.47 mm/s, and not at zero. How well it ranks similar crystals hasn't been tested.", "Spin–orbit coupling is left out, which can move the gradients at and beside Pt and Sb. In our tests it moved some heavy elements' by next to nothing, and Bi's in Bi₂Se₃ by over half."], "caution": "Some of these results are doubtful; see the notes after them.", "values": {"sites": {"Sb": {"isomer_shift_mm_per_s": 2.2, "quadrupole_coupling_mm_per_s": 0.58, "Vzz_1e21_V_per_m2": -1.33, "asymmetry": 0, "Vzz_axis": "along c"}}}, "structure": {"cell": {"a": 3.938, "c": 11.566}, "sites": [["Mg", "2g", 0, 0, 0.3291], ["Pt", "2e", 0, 0.5, 0.5], ["Pt", "2h", 0.5, 0.5, 0.3314], ["Pt", "4i", 0, 0.5, 0.1602], ["Sb", "1c", 0.5, 0.5, 0]], "relaxed_in": "r²SCAN", "starting_structure": "a guess, made by putting other elements into another crystal's structure, and relaxing or resizing it with learned potentials"}, "ground_state": {"method": "r²SCAN", "program": "dft", "energy_above_hull_meV_per_atom": 4, "magnetic_order": "none"}, "notes_on_the_results": {"notes": ["At Sb, a coarser mesh of k-points changes the quadrupole coupling by 0.09 mm/s.", "By Löwdin's projections, Sb's valence shell holds 1.60 s and 3.37 p electrons, of which the p orbital along the axis of Vzz holds 1.13 electrons, and the two across it 1.12 each on average. These counts move charge from anions to cations, so they compare only between sites with like neighbours, and to about 0.03 electron. In our tests an imbalance of under 0.2 electron followed the gradient poorly. In a few test crystals an s electron was worth about −19 mm/s of shift, and a p electron +1."]}, "run_times": {"this_property": ["r²SCAN single point with electric field gradients (11 atoms, 1,024 k-points): 10 s on 16 vCPUs (AMD EPYC).", "r²SCAN single point with electric field gradients (11 atoms, 486 k-points): 23 s on 4 vCPUs (AMD EPYC).", "r²SCAN single point (11 atoms, 486 k-points): 35 s on 4 vCPUs (AMD EPYC).", "Together these used 6.5 vCPU-minutes."]}}